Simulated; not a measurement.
{"formula": "CuCoOS", "space_group": "P2_1/m", "property": "phonon spectrum", "method": {"name": "harmonic phonons by finite displacements in r²SCAN", "program": "Our DFT code for the forces and phonopy 4.13 for the interpolation, with our own scripts for the force constants and sums", "known_error": "In our tests of r²SCAN, 11 of 136 crystals with a measured structure had an imaginary mode, and in 7 crystals whose lowest mode was at 20i to 73i cm⁻¹, VASP's lay within 9 cm⁻¹ of it."}, "notes": ["The force constants are from frozen waves at 8 distinct wavevectors, on a superlattice that is at least 7 Å across.", "The electrons are smeared by 0.15 eV, which weakens any anomaly that comes from the Fermi surface.", "The zone's boundary is listed only where a wave doubles the cell.", "The k-points can move a metal's low modes far: in our tests a denser mesh raised one by half in one metal, and made a large imaginary one real in another.", "The dispersion's lines are in the reciprocal axes of the conventional cell, and run from Γ up to the wave that doubles the primitive cell. A point with * is interpolated, which is least sure for the lowest branches, and can make a real mode imaginary. On a superlattice under 10 Å across, a low mode with * can be off by half or more, as one was in our test of HfVGe.", "A negative frequency is an imaginary one.", "Wavevectors q are in the reciprocal axes of the conventional cell.", "The remaining notes are on the crystal's structure and ground state.", "Without a U, r²SCAN can turn an insulating sulfide or selenide with moments into a metal, as r²SCAN did GaV₄S₈ in our tests, though most such metals had no gap in HSE06 either.", "r²SCAN can give a metal moments that are too large, or that the real one lacks, and can choose the wrong order."], "caution": "Some of these results are doubtful; see the notes after them.", "values": {"has_imaginary_modes": true, "most_imaginary_frequency_cm-1": -87, "most_imaginary_at": "q = (1/2, 0, 1/2)", "highest_frequency_cm-1": 686, "optical_frequencies_at_gamma_cm-1": [13, 37, 93, 93, 103, 143, 156, 163, 174, 195, 202, 206, 211, 235, 276, 323, 358, 519, 582, 597, 686], "frequencies_at_zone_boundary_cm-1": {"q = (1/2, 0, 1/2)": [-87, -76, -61, 17, 61, 68, 102, 151, 157, 162, 193, 198, 201, 222, 236, 238, 319, 321, 332, 340, 516, 527, 537, 543], "q = (1/2, 0, 0)": [-87, -68, -61, 50, 56, 64, 109, 157, 157, 162, 193, 201, 204, 219, 225, 242, 319, 321, 336, 337, 515, 527, 537, 543], "q = (0, 1/2, 1/2)": [-53, -53, -41, -41, 31, 31, 129, 129, 169, 169, 178, 178, 216, 216, 255, 255, 315, 315, 352, 352, 547, 547, 632, 632], "q = (0, 1/2, 0)": [-52, -52, -37, -37, 28, 28, 131, 131, 169, 169, 178, 178, 214, 214, 255, 255, 315, 315, 352, 352, 547, 547, 632, 632], "q = (0, 0, 1/2)": [3, 9, 25, 28, 60, 71, 99, 103, 143, 157, 157, 174, 199, 200, 206, 211, 236, 267, 334, 348, 519, 582, 597, 686], "q = (1/2, 1/2, 0)": [78, 78, 88, 88, 108, 108, 127, 127, 131, 131, 166, 166, 228, 228, 319, 319, 332, 332, 339, 339, 463, 463, 621, 621], "q = (1/2, 1/2, 1/2)": [78, 78, 91, 91, 110, 110, 125, 125, 131, 131, 165, 165, 228, 228, 320, 320, 331, 331, 339, 339, 463, 463, 621, 621]}, "dispersion_cm-1": {"(ζ, 0, 0)": {"ζ = 0": [0, 0, 0, 13, 37, 93, 93, 103, 143, 156, 163, 174, 195, 202, 206, 211, 235, 276, 323, 358, 519, 582, 597, 686], "ζ = 1/8*": [-32, -13, 27, 47, 65, 87, 91, 91, 157, 159, 172, 178, 199, 205, 207, 208, 244, 274, 323, 355, 519, 578, 586, 670], "ζ = 1/4*": [-61, -41, -16, 52, 56, 90, 93, 110, 163, 179, 184, 197, 199, 203, 216, 226, 254, 281, 325, 349, 519, 557, 566, 628], "ζ = 3/8*": [-81, -63, -41, 18, 58, 88, 103, 128, 160, 183, 191, 194, 202, 217, 226, 244, 286, 308, 330, 343, 523, 525, 552, 573], "ζ = 1/2": [-87, -68, -61, 50, 56, 64, 109, 157, 157, 162, 193, 201, 204, 219, 225, 242, 319, 321, 336, 337, 515, 527, 537, 543]}, "(0, ζ, 0)": {"ζ = 0": [0, 0, 0, 13, 37, 93, 93, 103, 143, 156, 163, 174, 195, 202, 206, 211, 235, 276, 323, 358, 519, 582, 597, 686], "ζ = 1/8*": [-30, 9, 18, 30, 56, 86, 91, 97, 150, 157, 161, 185, 199, 214, 218, 218, 237, 282, 322, 357, 521, 580, 599, 681], "ζ = 1/4*": [-55, -12, 13, 39, 74, 75, 93, 100, 156, 165, 167, 180, 217, 221, 225, 234, 277, 297, 321, 355, 526, 573, 605, 668], "ζ = 3/8*": [-61, -40, -30, 30, 39, 52, 111, 137, 148, 175, 175, 182, 206, 225, 244, 251, 311, 311, 331, 356, 535, 562, 616, 650], "ζ = 1/2": [-52, -52, -37, -37, 28, 28, 131, 131, 169, 169, 178, 178, 214, 214, 255, 255, 315, 315, 352, 352, 547, 547, 632, 632]}, "(0, 0, ζ)": {"ζ = 0": [0, 0, 0, 13, 37, 93, 93, 103, 143, 156, 163, 174, 195, 202, 206, 211, 235, 276, 323, 358, 519, 582, 597, 686], "ζ = 1/8*": [1, 7, 12, 18, 36, 89, 96, 103, 143, 156, 162, 174, 196, 202, 206, 211, 235, 275, 324, 357, 519, 582, 597, 686], "ζ = 1/4*": [2, 11, 14, 34, 35, 84, 98, 103, 143, 156, 161, 174, 197, 201, 206, 211, 235, 272, 328, 354, 519, 582, 597, 686], "ζ = 3/8*": [2, 10, 20, 31, 51, 77, 99, 103, 143, 156, 159, 174, 198, 201, 206, 211, 236, 268, 332, 350, 519, 582, 597, 686], "ζ = 1/2": [3, 9, 25, 28, 60, 71, 99, 103, 143, 157, 157, 174, 199, 200, 206, 211, 236, 267, 334, 348, 519, 582, 597, 686]}}, "density_of_states": {"bin_width_cm-1": 40, "percent_of_modes": [4, 7, 10, 9, 11, 12, 6, 7, 10, 0, 0, 1, 4, 3, 4, 4, 1, 0], "percent_imaginary": 9.2}, "mean_frequency_cm-1": null, "zero_point_energy_meV_per_atom": null, "vibrational_entropy_J_per_K_mol_atoms": null, "isochoric_heat_capacity_J_per_K_mol_atoms": null}, "structure": {"cell": {"a": 3.708, "b": 3.568, "c": 8.789, "beta": 90.17}, "sites": [["Cu", "2e", 0.245, 0.25, 0.4366], ["Co", "2e", 0.1246, 0.25, 0.9027], ["O", "2e", 0.7469, 0.25, 0.4822], ["S", "2e", 0.2835, 0.25, 0.1522]], "relaxed_in": "r²SCAN", "starting_structure": "a calculated one from the Open Quantum Materials Database"}, "ground_state": {"method": "r²SCAN", "program": "our DFT code", "energy_above_hull_meV_per_atom": 468, "magnetic_order": "antiferromagnetic"}, "notes_on_the_results": {"notes": ["The imaginary modes weren't calculated again with more k-points, although too few can make one where the bands are steep.", "There are imaginary modes at 4 of the 8 wavevectors that were calculated. The lowest calculated mode is 87i cm⁻¹ at q = (1/2, 0, 1/2). It has 52% of its kinetic energy on Co and 48% on S, and moves the atoms mostly along b. S moves furthest. So in r²SCAN the crystal would distort at 0 K, but that functional can invent such a mode in a magnetic metal. In our test it gave a stable ferromagnet (hcp Co) a mode of about 250i cm⁻¹ in two codes, where PBEsol has a real one at 266 cm⁻¹.", "The sums over the modes don't count as values, since they need every mode to be real. With every imaginary mode, which is 9.2% of all, taken as a real one of the same size, the sums over the zone give a mean frequency of 239 cm⁻¹, a zero-point energy of 44.4 meV per atom, and at 298 K an entropy of 31.6 and a heat capacity of 21.6 J/(K·mol of atoms). The lowest gap in the spectrum runs from 358 to 463 cm⁻¹.", "The forces are those of its calculated antiferromagnetic order at 0 K.", "The remaining notes are on the crystal's structure and ground state.", "The crystal's relaxation began in space group P4/nmm with 8 atoms in the primitive cell, and didn't keep that symmetry."]}, "run_times": {"this_property": ["Our DFT code, r²SCAN single point, 65 runs (spin-polarised): from 31 s (16 atoms, 400 k-points) to 20 min (32 atoms, 200 k-points) on 16 vCPUs, summing to 6.2 h.", "phonopy, phonon spectrum and thermal properties from given force constants (8 atoms): 1 s on 4 vCPUs (AMD EPYC).", "phonopy, phonon density of states from given force constants (8 atoms): 1 s on 4 vCPUs (AMD EPYC).", "phonopy, phonon dispersion from given force constants (8 atoms): 1 s on 4 vCPUs (AMD EPYC).", "Together these used 99 vCPU-hours."]}}